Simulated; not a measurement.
{"formula": "BiInGeO5", "space_group": "C2/c", "property": "refractive index and optical absorption", "method": {"name": "r²SCAN by independent particles, moved to HSE06's gap, without excitons, local fields, phonons or spin–orbit coupling", "program": "dft", "known_error": "In our tests on 54 crystals with direct gaps over 1.2 eV, it missed the refractive index measured below the gap by 3% on average, while Abbe numbers were about a quarter too high, and absorption near the edge was often only half the measured."}, "notes": ["If p, d or f levels of Bi form a band edge, spin–orbit coupling mixes them, which can brighten a weak or forbidden transition, though not one that parity forbids, and can shrink the spread between polarisations.", "The onsets share the error of HSE06's gap. In our tests on 56 compounds of Tl, Pb or Bi, HSE06 without spin–orbit coupling missed the measured gap by 0.5 eV on average, and was usually too wide.", "Coordinates of k are in the reciprocal axes of the conventional cell.", "The remaining notes are on the crystal's structure and ground state.", "With spin–orbit coupling a gap in r²SCAN is usually too narrow, so it needn't be nearer the real one than the gap without."], "caution": "Some of these results are doubtful; see the notes after them.", "values": {"refractive_index_at_long_wavelengths": 2.09, "electronic_permittivity": 4.37, "refractive_index_at_589_nm": 2.15, "refractive_index_at_589_nm_by_polarisation": {"along a": 2.13, "perpendicular to the ab plane": 2.16, "along b": 2.17}, "birefringence_at_long_wavelengths": 0.046, "birefringence_at_589_nm": 0.045, "abbe_number": 24, "onset_of_direct_absorption_at_1_per_μm_eV": 4.19, "onset_above_band_gap_eV": 0.17, "onset_of_direct_absorption_at_10_per_μm_eV": 4.5, "direct_absorption_at_589_nm_per_μm": 0, "efficiency_of_an_ideal_solar_cell_0.5_μm_thick_by_direct_absorption_percent": 0.0}, "structure": {"cell": {"a": 6.829, "b": 9.522, "c": 7.223, "beta": 112.88}, "sites": [["Bi", "4e", 0, 0.3184, 0.25], ["In", "4a", 0, 0, 0], ["Ge", "4e", 0, 0.6741, 0.25], ["O", "4e", 0, 0.0971, 0.25], ["O", "8f", 0.1184, 0.2183, 0.6192], ["O", "8f", 0.177, 0.4317, 0.9387]], "relaxed_in": "r²SCAN", "starting_structure": "a calculated one from the Alexandria database"}, "ground_state": {"method": "r²SCAN", "program": "dft", "energy_above_hull_meV_per_atom": 50, "magnetic_order": "none"}, "notes_on_the_results": {"notes": ["Every transition is moved up by 0.78 eV, which makes the least direct gap 4.02 eV, as in HSE06. That is also its band gap, to within 0.02 eV.", "The transition across r²SCAN's least direct gap, at a point near k = (0.21, 0.02, −0.21), is weak: its Kane energy 2|p|²/m is 0.03 eV, as a mean over polarisations. The first transition at that point whose mean Kane energy is 1 eV or more lies 1.46 eV higher.", "Some polarisation reaches 1 per μm at 4.17 eV, and at 4.45 eV all of them do, a spread of 0.28 eV. The first polarisation lies along b and the last at 45° from c, 90° apart.", "Up to 11 eV, the mean ε₂, smoothed, has a peak of 5.9 at 7.0 eV.", "Spin–orbit coupling, which is left out, narrows the least direct gap by 0.42 eV, and may move the onsets by as much.", "The remaining notes are on the crystal's structure and ground state.", "Without spin–orbit coupling, a wide gap in r²SCAN of an oxide of Bi is typically within about 10% of the measured edge of absorption."]}, "run_times": {"this_property": ["HSE06 single point with band energies (16 atoms, 24 k-points, bands at 6 k-points): 24 s on 16 vCPUs (AMD EPYC).", "r²SCAN single point with independent-particle optics, 2 runs (16 atoms, 84 k-points): 19 s (1 k-point for the optics, 26 empty bands) and 5.0 min (48 empty bands) on 4 vCPUs (AMD EPYC).", "Together these used 27 vCPU-minutes."]}}